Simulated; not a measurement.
{"formula": "NbV2B6", "space_group": "P6/mmm", "property": "plasma frequency and Fermi velocity", "method": {"name": "r²SCAN", "program": "The DFT code and BoltzTraP2 26.3.1", "known_error": "In our tests on 28 metals, its plasma frequencies missed the measured ones by 13% in the median and were mostly too high, most of all in the magnets Fe and FeSn, at 1.7 and 2.6 times the measured."}, "notes": ["BoltzTraP2 interpolated the bands from 540 irreducible k-points. The sums over the Fermi surface are at 300 K, without spin–orbit coupling. The plasma frequency is Drude's, unscreened. All electrons are taken to have one mean free path λ, which isn't calculated. Correlations that make electrons heavier are left out."], "structure": {"cell": {"a": 5.249, "c": 3.135}, "sites": [["Nb", "1a", 0, 0, 0], ["V", "2c", "1/3", "2/3", 0], ["B", "6k", 0.338, 0, 0.5]], "relaxed_in": "r²SCAN", "starting_structure": "a calculated one from the Alexandria database"}, "values": {"plasma_frequency_eV": 6.03, "rms_fermi_velocity_1e5_m_per_s": 5.41, "resistivity_times_mean_free_path_1e-16_ohm_m2": 7.75, "lowest_plasma_frequency_eV": 5.54, "highest_plasma_frequency_eV": 6.89, "resistivity_times_mean_free_path_along_best_axis_1e-16_ohm_m2": 6.22, "resistivity_times_mean_free_path_along_worst_axis_1e-16_ohm_m2": 8.85}, "ground_state": {"method": "r²SCAN", "program": "dft", "energy_above_hull_meV_per_atom": 32, "magnetic_order": "none"}, "notes_on_the_results": {"notes": ["The plasma frequency is 5.54 eV in the ab plane and 6.89 along c, with a root mean square of 6.03. On their own k-mesh, these sums have 0.39 states per eV and atom at the Fermi level.", "The resistivity times λ is 8.85 × 10⁻¹⁶ Ω m² in the ab plane and 6.22 along c, with a harmonic mean of 7.75."]}, "run_times": {"this_property": ["r²SCAN single point with band energies, 2 runs (9 atoms, 832 k-points): 10 s (bands at 96 k-points) and 12 s (bands at 231 k-points) on 4 vCPUs (AMD EPYC).", "r²SCAN single point with band energies, 3 runs (9 atoms, 832 k-points): from 6 s (bands at 540 k-points) to 7 s (bands at 320 k-points) on 16 vCPUs (AMD EPYC), summing to 19 s.", "BoltzTraP2, band interpolation and Boltzmann transport, 3 runs (9 atoms, 5 bands): from 9 s (96 irreducible k-points) to 9 s (540 irreducible k-points) on 4 vCPUs (AMD EPYC), summing to 27 s.", "Together these used 8.3 vCPU-minutes."]}}